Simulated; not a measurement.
{"formula": "Zr3PdPt2Zn2In", "space_group": "Amm2", "property": "orbital make-up of the electronic states", "method": {"name": "r²SCAN, with Löwdin's projections of the states", "program": "our DFT code", "known_error": "In our tests on 61 crystals, our DFT code and VASP agreed within 0.05 eV on a centre and 1 point on a share nine times in ten, but another choice of orbitals often changes a share by 10 to 60% of itself, and typically moves a centre by 0.1 eV, or by 0.3 for an early metal's d and 0.7 for a metal's p."}, "notes": ["Our DFT code projects the states on free atoms' orbitals, made orthogonal by Löwdin's method, and our own script averages over energy, so counts and shares are approximate.", "A shell's centre is the mean energy of the middle 80% of its filled states, over all its element's atoms, and its marks are the means around their 10% and 90% points. Its count includes its share of the bonds, so a formally empty shell has one too.", "In our tests against measurement (in arXiv:1505.05245 and arXiv:2007.11150), r²SCAN put the d states of Zn and Cd 1.6 to 3.2 eV too high.", "Energies are from the Fermi level, and states are counted down to −12 eV, or −17 for Zr 4d, Zn 3d, In 5s and In 5p. A shell may have gaps between its marks, so its centre is a mean and needn't be a level. Weight in a distant band can pull a mark far out, and the centre too.", "Densities of states are of both spins, and are converged to about 5%, except beside narrow peaks and in dips. Those at the Fermi level are averaged over about 0.1 eV, so beside a steep edge they take in its tail.", "The rest of the states lies in shells that aren't named, such as most elements' outer s, or in no orbital, as between the atoms. Most metals' empty p shells aren't projected on, so their neighbours' counts and shares take in part of that weight.", "These states are calculated without spin–orbit coupling, which would split In 5p and Pt 5d."], "values": {"filled_shells": {"Zr 4d": {"electrons_per_atom": 3.1, "centre_eV": -2.52, "lower_mark_eV": -5.7, "upper_mark_eV": -0.3}, "Pd 4d": {"electrons_per_atom": 9.4, "centre_eV": -3.54, "lower_mark_eV": -5.1, "upper_mark_eV": -2.3}, "Pt 5d": {"electrons_per_atom": 8.9, "centre_eV": -4.08, "lower_mark_eV": -5.3, "upper_mark_eV": -2.7}, "Zn 3d": {"electrons_per_atom": 9.9, "centre_eV": -7.23, "lower_mark_eV": -7.4, "upper_mark_eV": -6.7}, "In 5s": {"electrons_per_atom": 1.2, "centre_eV": -6.25, "lower_mark_eV": -8.4, "upper_mark_eV": -1.9}, "In 5p": {"electrons_per_atom": 2.5, "centre_eV": -2.96, "lower_mark_eV": -6.3, "upper_mark_eV": -0.4}}, "states_at_the_fermi_level_per_eV_per_atom": 0.53, "mean_states_per_eV_per_atom_in_ranges_from_the_fermi_level": {"−1.5 to 0 eV": 0.58, "−0.3 to 0 eV": 0.55, "0 to 0.3 eV": 0.52, "0 to 1.5 eV": 0.56}, "shares_at_the_fermi_level_percent": {"Zr 4d": 54, "In 5p": 10, "Pt 5d": 7, "Pd 4d": 3, "In 5s": 1, "the rest": 24}, "states_at_the_fermi_level_per_eV_per_atom_of_its_element": {"Zr 4d": 0.86, "Pd 4d": 0.17, "Pt 5d": 0.17, "Zn 3d": 0.009, "In 5s": 0.051, "In 5p": 0.5}}, "structure": {"cell": {"a": 3.504, "b": 12.627, "c": 7.35}, "sites": [["Zr", "2a", 0, 0, 0], ["Zr", "4d", 0, 0.2076, 0.4087], ["Pd", "2a", 0, 0, 0.6263], ["Pt", "4e", 0.5, 0.1672, 0.1021], ["Zn", "4e", 0.5, 0.1352, 0.7383], ["In", "2b", 0.5, 0, 0.3508]], "relaxed_in": "r²SCAN", "starting_structure": "a calculated one from the Open Quantum Materials Database"}, "ground_state": {"method": "r²SCAN", "program": "our DFT code", "energy_above_hull_meV_per_atom": 0, "magnetic_order": "none"}, "notes_on_the_results": {"notes": ["Within 1.5 eV of the Fermi level the density of states, per eV and atom and averaged over about 0.1 eV, is highest (0.95) at the upper end of that range. Within 1.5 eV of the Fermi level it is lowest (0.28) at +0.40 eV."]}, "run_times": {"this_property": ["Our DFT code, r²SCAN single point with density of states (9 atoms, 360 k-points, 2,299-point k-mesh for the density of states): 48 s on 16 vCPUs (AMD EPYC)."]}}